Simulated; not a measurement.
{"formula": "La2S3", "space_group": "Pnma", "property": "point defect", "of": {"defect": "La vacancy", "site": ["La", "4c", 0.145, 0.25, 0.2045]}, "method": {"name": "HSE06 supercell at one k-point, with the atoms held where r²SCAN+rVV10 left them after a search in PBEsol, and corrected for its size", "program": "VASP 6.6.1, with our DFT code for the band gap and the permittivities, and pydefect 0.10.1 for the correction"}, "notes": ["Charges from +3 to −3 were calculated, in a supercell of 80 atoms whose images lie 11.2 Å apart. There, at one mean-value k-point, away from Γ, VASP relaxed 52 defect structures with PBEsol, and then, with r²SCAN+rVV10, the best at each charge that the defect held. A relaxation stops, often at its first step in the second functional, once it is predicted to gain under 4 meV more in the first or 8 meV in the second, and that gain is counted. One that runs out of steps may have up to 50 meV left. The size correction (after Kumagai and Oba) uses a static permittivity of 18 to 20 by axis. Of two sites it is on the one that is lowest at a charge of −3, by 0.62 eV in PBEsol. Its other charges were started only there, and on another site its levels may differ.", "Only the nearest neighbours are listed, so longer bonds may be left out.", "The remaining notes are on the crystal's structure and ground state.", "The gap in r²SCAN+rVV10 is typically 20 to 30% too narrow, by our tests."], "caution": "Some of these results are doubtful; see the notes after them.", "values": {"host_band_gap_eV": 1.73, "stable_charges": null, "transition_levels": [{"charges": "+3/+1", "above_valence_band_eV": null, "below_conduction_band_eV": null}, {"charges": "+1/-1", "above_valence_band_eV": 0.84, "below_conduction_band_eV": 0.89}, {"charges": "-1/-3", "above_valence_band_eV": 0.96, "below_conduction_band_eV": 0.76}]}, "structure": {"cell": {"a": 7.587, "b": 4.15, "c": 15.844}, "sites": [["La", "4c", 0.145, 0.25, 0.2045], ["La", "4c", 0.2645, 0.25, 0.9558], ["S", "4c", 0.0103, 0.25, 0.3903], ["S", "4c", 0.1462, 0.25, 0.7802], ["S", "4c", 0.3714, 0.25, 0.567]], "relaxed_in": "r²SCAN+rVV10", "starting_structure": "a measured one from the Crystallography Open Database"}, "ground_state": {"method": "r²SCAN+rVV10", "program": "our DFT code", "energy_above_hull_meV_per_atom": 0, "magnetic_order": "none"}, "notes_on_the_results": {"notes": ["VASP then ran HSE06 on seven of the defect's structures and on the perfect cell, with the atoms held. Those are the states that were stable in r²SCAN or might become so, and the hybrid hasn't tested any other charge. The valence-band top is the perfect cell's highest level, moved by r²SCAN's step from its k-point to the true top, and the gap of 1.7 eV is HSE06's by our DFT code.", "As the Fermi level rises through the gap, the defect's charge seems to go from +3 to +1, then −1, then −3. (+3/+1) isn't settled: at a charge of +2, its electron might trap itself in so polar a crystal, and no distortion that would trap it was calculated. Whatever that state's energy, the charges +3 and +1 cross 0.54 eV above the valence-band top and 1.19 eV below the conduction-band bottom. The charge of +1 may not be stable at all, since the state at a charge of +2 may lie lower. (+1/−1) lies 0.84 eV above the valence-band top and 0.89 eV below the conduction-band bottom. It takes more than one electron at once (negative U), and there the charge 0 lies 0.46 eV higher. (−1/−3) lies 0.96 eV above the valence-band top and 0.76 eV below the conduction-band bottom. It takes more than one electron at once (negative U), and there the charge −2 lies 0.29 eV higher.", "Counting from the valence-band top, the study from r²SCAN+rVV10's energies, in the same gap, has (+3/+1) unsettled at 0.43 eV; (+1/−1) at 0.76 eV; (−1/−3) at 0.84 eV.", "At a charge of −3, its 8 nearest S (at first 2.87 to 3.15 Å away) move about 0.1 Å outwards. At a charge of −1, its 8 nearest S (at first 2.87 to 3.15 Å away) move by up to 0.2 Å outwards and 0.3 Å inwards, and two S have formed a bond of 2.09 Å. At a charge of +1, one S atom nearby moves 1.8 Å towards the site, and then has 2 S at 2.11 Å. At a charge of +3, one S atom nearby moves 1.8 Å towards the site, and then has 2 S at 2.11 Å, and 5 atoms have between them formed 3 S–S bonds of 2.11 Å.", "At a charge of −1 or above, the vacancy's holes can bond the anions around it in many ways. So further starting structures brought those anions together, or moved one towards the empty site. The most promising new structures, if any, were also relaxed in r²SCAN+rVV10, and count where it finds them clearly lower. A still lower one isn't ruled out. Much of the conduction-band bottom lies on La, whose 4f levels r²SCAN+rVV10 misplaces, so the defect's levels are less sure than usual.", "The remaining notes are on the crystal's structure and ground state.", "Learned potentials relaxed some other structures of this formula and put them higher, and DFT didn't calculate them, so one may still be lower."], "on_the_method": {"known_error": "This sort of defect wasn't checked systematically, but donors' levels deeper than 0.1 eV were 0.3 eV from measured ones on average, and anion vacancies' 0.5 eV."}}, "run_times": {"this_property": ["Our DFT code, r²SCAN single point, 2 runs (20 atoms): 29 s (24 k-points) and 52 s (80 k-points) on 4 vCPUs (AMD EPYC).", "Our DFT code, r²SCAN single point with band energies (20 atoms, 24 k-points, bands at 44 k-points): 15 s on 16 vCPUs (AMD EPYC).", "Our DFT code, r²SCAN single point with band energies (20 atoms, 24 k-points, bands at 4 k-points): 21 s on 4 vCPUs (AMD EPYC).", "Our DFT code, HSE06 single point with band energies (20 atoms, 30 k-points, bands at 1 k-point): 2.1 min on 32 vCPUs (AMD EPYC).", "Our DFT code, r²SCAN single point with band energies (20 atoms, 40 k-points, bands at 4 k-points): 22 s on 4 vCPUs (AMD EPYC).", "Our DFT code, r²SCAN DFPT Γ-point phonons, permittivity and Born charges with their ground state (20 atoms, 40 k-points, further k-points of its own for the field's response): 1.7 min on 16 vCPUs (AMD EPYC).", "pydefect, finite-size charge corrections, 71 runs: 2 to 7 s each on 4 vCPUs, summing to 3.1 min.", "Its runs, timed or not, include those on the perfect crystal, and the semilocal search for the defect's structures."]}}